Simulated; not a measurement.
{"formula": "Ti3Sn", "space_group": "Pmmn", "property": "Mössbauer parameters", "of": {"nucleus": "119Sn"}, "method": {"name": "r²SCAN", "program": "dft", "known_error": "In our tests its isomer shifts missed 27 measured ones by 0.12 mm/s on average, and its splittings were typically a quarter off, and too large for tin(II)."}, "notes": ["The parameters are for atoms at rest. Velocities are for the γ ray of 23.87 keV. The splitting has the sign of eQVzz, for the excited level's tabulated quadrupole moment Q of −132 mb (Stone, IAEA, INDC(NDS)-0833, 2021).", "The hyperfine field rests on the calculated magnetic order, leaves out its orbital and dipolar parts, and isn't given as a value. At Sb in Pd₂MnSb it was 15% too large (Phys. Rev. C 13, OSTI 7362589).", "The isomer shift is against CaSnO₃ or SnO₂, from the density at the nucleus by a straight line that is fitted to the measured shifts of 27 sites. How well it ranks similar crystals hasn't been tested.", "Spin–orbit coupling is left out, which can move the gradients at and beside Sn. In our tests it moved some heavy elements' by next to nothing, and Bi's in Bi₂Se₃ by over half.", "The gradients are those of the magnetic state, whose order, uneven filling of the orbitals or slight distortion can give a site a gradient or an asymmetry that the structure's symmetry forbids.", "Where the asymmetry is near 1, the signs and Vzz's axis say little.", "The remaining notes are on the crystal's structure and ground state.", "r²SCAN can give a metal moments that are too large, or that the real one lacks, and can choose the wrong order."], "caution": "The crystal's structure or ground state is in some doubt; see the notes after the results.", "structure": {"origin_choice": 2, "cell": {"a": 4.759, "b": 5.755, "c": 5.279}, "sites": [["Ti", "2a", 0.25, 0.25, 0.1505], ["Ti", "4e", 0.25, 0.0019, 0.6452], ["Sn", "2b", 0.25, 0.75, 0.1592]], "relaxed_in": "r²SCAN", "starting_structure": "a calculated one from the Open Quantum Materials Database"}, "values": {"sites": {"Sn": {"isomer_shift_mm_per_s": 1.5, "quadrupole_splitting_mm_per_s": -0.29, "Vzz_1e21_V_per_m2": 3.15, "asymmetry": 0.88, "Vzz_axis": "along c", "contact_hyperfine_field_T": null}}}, "ground_state": {"method": "r²SCAN", "program": "dft", "energy_above_hull_meV_per_atom": 24, "magnetic_order": "antiferromagnetic"}, "notes_on_the_results": {"notes": ["At Sn the calculation gives a contact hyperfine field of size 4.0 T.", "By Löwdin's projections, Sn's valence shell holds 1.37 s and 3.41 p electrons, of which the p orbital along the axis of Vzz holds 1.13 electrons, and the two across it 1.14 each on average. These counts move charge from anions to cations, so they compare only between sites with like neighbours, and to about 0.03 electron. In our tests an imbalance of under 0.2 electron followed the gradient poorly. In a few test crystals an s electron was worth about +3.6 mm/s of shift, and a p electron −0.4.", "The remaining notes are on the crystal's structure and ground state.", "The crystal lies 24 meV per atom above another structure of this formula, one built by analogy in space group Pm-3n.", "Another structure of this formula, one from the Materials Project in space group Cmcm, lies 11 meV per atom below the crystal."]}, "run_times": {"this_property": ["r²SCAN single point with electric field gradients, 2 runs (8 atoms, spin-polarised): 3.7 min (1,260 k-points) and 4.9 min (2,640 k-points) on 16 vCPUs (Intel Xeon).", "r²SCAN single point (8 atoms, 630 k-points, spin-polarised): 90 s on 16 vCPUs (Intel Xeon).", "Together these used 2.7 vCPU-hours."]}}